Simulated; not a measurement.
{"formula": "ZnGaF6", "space_group": "R-3", "property": "Bader charges", "method": {"name": "r²SCAN, with Bader's analysis of the density", "program": "our DFT code", "known_error": "In our tests on over 100 crystals, our DFT code's and VASP's mean charges of an element differed by 0.01 e in the median, and by about 0.3 e at most, in perchlorates, where our DFT code's match a calculation with all the electrons."}, "notes": ["Sites are numbered by element in the order of the structure's list, and are given only where an element's atoms differ by 0.05 e or more.", "A range is over the atoms of one site, which the magnetic order or its distortion makes unlike.", "A Bader charge is not an oxidation state: in a salt it's usually smaller, and in an alloy it also counts how the atoms share the space.", "Our own script averages the atoms' charges, and gives any maximum of the density on a bond between two like atoms of a non-metal or metalloid to those atoms.", "The remaining notes are on the crystal's structure and ground state.", "By the formula's charges, its anions' p bands have holes, which r²SCAN tends to spread too far. A real crystal would probably trap those, on single anions or between two, and so have a wider gap.", "r²SCAN can choose the wrong magnetic order, or give one to a crystal that really has none."], "caution": "The crystal's structure or ground state is in some doubt; see the notes after the results.", "structure": {"cell": {"a": 4.935, "c": 13.279}, "sites": [["Zn", "3a", 0, 0, 0], ["Ga", "3b", 0, 0, 0.5], ["F", "18f", 0.0046, 0.3711, 0.2486]], "relaxed_in": "r²SCAN", "starting_structure": "a calculated one from the Alexandria database"}, "values": {"mean_charges_e": {"Zn": 1.76, "Ga": 2.23, "F": -0.66}, "charges_of_unlike_sites_e": {"F": {"from": -0.7, "to": -0.64}}, "mean_basin_volumes_Å3": {"Zn": 7.4, "Ga": 6.4, "F": 13.2}}, "ground_state": {"method": "r²SCAN", "program": "our DFT code", "energy_above_hull_meV_per_atom": 82, "magnetic_order": "ferromagnetic", "kind_of_order_is_decided_in_this_method": false}, "notes_on_the_results": {"notes": ["The remaining notes are on the crystal's structure and ground state.", "The magnetic order is undecided, since the lowest states are too close to rank with confidence.", "A distortion to a lower symmetry strains the crystal by up to 2.9% and shifts atoms by up to 0.05 Å, which is averaged out in the structure that is given."]}, "run_times": {"this_property": ["Our DFT code, r²SCAN single point with Bader charges (32 atoms, 280 k-points, spin-polarised): 5.8 min on 16 vCPUs (Intel Xeon)."]}}